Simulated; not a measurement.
{"formula": "V3Sb2", "space_group": "C2/m", "property": "plasma frequency and Fermi velocity", "method": {"name": "r²SCAN", "program": "The DFT code and BoltzTraP2 26.3.1", "known_error": "In our tests on 28 metals, its plasma frequencies missed the measured ones by 13% in the median and were mostly too high, most of all in the magnets Fe and FeSn, at 1.7 and 2.6 times the measured."}, "notes": ["BoltzTraP2 interpolated the bands from 320 irreducible k-points. The sums over the Fermi surface are at 300 K, without spin–orbit coupling. The plasma frequency is Drude's, unscreened. All electrons are taken to have one mean free path λ, which isn't calculated. Correlations that make electrons heavier are left out.", "These are the figures of the magnetic order that is given, and can change much with that order.", "The remaining notes are on the crystal's structure and ground state.", "A non-collinear magnetic order, of which none was calculated, may be lower.", "r²SCAN can give a metal moments that are too large, or that the real one lacks, and can choose the wrong order.", "r²SCAN's large moments on V made several metals' volumes over 5% too large in our tests."], "caution": "The crystal's structure or ground state is in some doubt; see the notes after the results.", "values": {"plasma_frequency_eV": 2.33, "rms_fermi_velocity_1e5_m_per_s": 2.83, "resistivity_times_mean_free_path_1e-16_ohm_m2": 27.5, "lowest_plasma_frequency_eV": 1.91, "highest_plasma_frequency_eV": 2.55, "resistivity_times_mean_free_path_along_best_axis_1e-16_ohm_m2": 22.9, "resistivity_times_mean_free_path_along_worst_axis_1e-16_ohm_m2": 38.6, "spin_polarisation_of_current_percent": -32}, "structure": {"cell": {"a": 9.501, "b": 5.849, "c": 7.317, "beta": 112.96}, "sites": [["V", "4i", 0.0916, 0, 0.3485], ["V", "8j", 0.1464, 0.2471, 0.6768], ["Sb", "4i", 0.1646, 0, 0.0071], ["Sb", "4i", 0.393, 0, 0.6665]], "relaxed_in": "r²SCAN", "starting_structure": "a calculated one from the Materials Project"}, "ground_state": {"method": "r²SCAN", "program": "dft", "energy_above_hull_meV_per_atom": 36, "magnetic_order": "ferrimagnetic"}, "notes_on_the_results": {"notes": ["The plasma frequency is 2.55 eV along b, 2.47 at 7° from c and 1.91 at 7° from the normal to the bc plane, with a root mean square of 2.33.", "The resistivity times λ is 22.9 × 10⁻¹⁶ Ω m² along b, 25.3 at 6° from c and 38.6 at 6° from the normal to the bc plane, with a harmonic mean of 27.5.", "The mean plasma frequency is 1.35 eV for the majority spin and 1.89 eV for the minority spin, which add in squares. In these sums the two spins have 0.24 and 0.25 states per eV and atom, with root-mean-square velocities of 2.36 and 3.21 × 10⁵ m/s. With one relaxation time, the current's spin polarisation is 32%, in favour of the minority spin.", "The remaining notes are on the crystal's structure and ground state.", "The crystal's relaxation began in space group R-3m with 10 atoms in the primitive cell, and didn't keep that symmetry.", "Learned potentials relaxed some other structures of this formula and put them higher, and DFT didn't calculate them, so one may still be lower."]}, "run_times": {"this_property": ["r²SCAN single point with band energies, 3 runs (10 atoms, 486 k-points, spin-polarised): from 39 s (bands at 116 k-points) to 78 s (bands at 320 k-points) on 16 vCPUs (AMD EPYC), summing to 2.8 min.", "BoltzTraP2, band interpolation and Boltzmann transport, 2 runs (10 atoms, 11 bands): 4 s (116 irreducible k-points) and 4 s (320 irreducible k-points) on 4 vCPUs (AMD EPYC).", "Together these used 45 vCPU-minutes."]}}